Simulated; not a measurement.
{"fragment": "SiHCH3", "formula": "SiCH4", "face": "ScSi(010)", "about": "Part of a network of reactions for the thermal atomic layer deposition of ScSi on itself. The slab was cut from the crystal at rev-vdW-DF2's lattice (a = 3.975, b = 9.870, c = 3.658 Å), and is 7.6 Å thick, with its lowest 50% of atoms held and Sc and Si outermost. In rev-vdW-DF2 it had the lowest surface energy of 26 endings of 9 low-index faces that aren't polar, each in its smallest cell, at chemical potentials midway between those of the film's equilibria with its two neighbouring solids. In rev-vdW-DF2's tests of this slab with Cl, CO and an adatom, a finer k-mesh than the energies' moved an energy of adsorption by up to 0.01 eV (0.6%), a wider cell (where the site was the same) by 0.007 eV (0.3%), and more held layers by 0.02 eV (1.1%), where the percentages are of those energies' mean size. Its low work function can bring the program's warning of density in the vacuum, but 7.5 Å more vacuum moved the energies of HN(CH₃)₂, CH₃ and Br by at most 0.001 eV (0.1% of their binding).", "method": "Plane-wave PAW DFT. rev-vdW-DF2 made the structures and vibrations, from starts that learned potentials proposed, and r²SCAN+rVV10, optB88-vdW and RPBE are single points on those structures. optB88-vdW is close kin to rev-vdW-DF2, so their agreement shows little, and RPBE has no dispersion, so it binds large fragments too weakly. A star marks what is adsorbed. Each fragment is alone in its cell on a clean face, where a film that grows is crowded and rough. Energies are electronic, with no zero-point energy unless they say so. The slab is Sc32Si32, with its lowest 32 atoms held, in a cell of 1.16 nm² by 25 Å, with a dipole correction. Its k-mesh is 2×2 shifted for structures and 3×3 for energies, which are extrapolated from a Gaussian smearing of 0.2 eV. Each energy had a search for lower electronic states. rev-vdW-DF2's also tested for a magnet, and the other methods have spin only where it found one. Free molecules and solids were relaxed in rev-vdW-DF2 too, in cells and meshes of their own, and each method has one cutoff for them and the slab. Atoms count as bonded within 1.22 times the sum of their covalent radii plus 0.1 Å, and hollows of different stacking aren't told apart. Wavenumbers are with the slab held still, so by the reduced mass the stretch of a bond to one of its atoms is too low, by up to about half where that atom is much the lighter.", "search": "The learned potential PET-MAD relaxed 40 starts, which were made by docking it at random sites. It then tried 16 changes to the lowest. Another learned potential relaxed 96 more starts. DFT relaxed 5 of the proposed structures.", "known_errors": ["Against 9 binding energies of H, O and small molecules on Ru, Rh and Ir, derived from measurements, the mean absolute error was 0.33 eV (29% of the mean size) in rev-vdW-DF2, 0.49 (43%) in r²SCAN+rVV10, 0.33 (29%) in optB88-vdW and 0.29 (25%) in RPBE. In rev-vdW-DF2, all of them were too strong. RPBE's error is mostly that of NH₃ and two alkanes, which it binds too weakly or not at all. In rev-vdW-DF2, 7 differences between them of over 0.2 eV (0.61 on average) were 25% off, and 100% had the right sign. So rev-vdW-DF2 missed our pass mark (0.2 eV and 25%, with differences under 50% off and 85% right in sign). Trends between faces are barely tested. No measured case had a halogen, a precursor or a large ligand, or was on Mo or a compound.", "A random 75 early fragments were searched again, about three times as hard and from another seed. In rev-vdW-DF2 that found a state over 0.1 eV lower (3% of a mean formation energy) in 6 of them, by at most 0.8 eV. The larger ones among them had had about 50 to 65 starts on PET-MAD, where later ones have 112."], "formation_energy_eV": {"reaction": "CH4(g) + SiH4(g) → SiHCH3* + 2 H2(g)", "rev-vdW-DF2": -0.38, "r²SCAN+rVV10": -0.34, "optB88-vdW": -0.36, "RPBE": 0.26, "range": "0.64 eV, 191% of their mean size (0.04 eV without RPBE)", "signs": "differ, but only by RPBE's"}, "in_rev-vdW-DF2": {"bonded": "Si to 2 Sc and 1 Si; H to 1 Sc", "bonds_to_the_slab_Å": {"Si5–Si(s)": [2.38], "Si5–Sc(s)": [2.77, 2.92], "H6–Sc(s)": [2.05]}, "own_bonds_Å": {"C1–H2": 1.1, "C1–H3": 1.1, "C1–H4": 1.11, "C1–Si5": 1.95, "Si5–H6": 1.6}, "bader_charge_e": -0.71, "bader_charges_e": {"C1": -0.65, "H2": 0.02, "H3": -0.02, "H4": -0.08, "Si5": 0.72, "H6": -0.7}, "work_function_eV": {"clean": 2.93, "with_it": 3.16}, "d_band_centre_of_the_bonded_atoms_when_clean_eV": 1.38, "largest_move_of_a_slab_atom_Å": 0.22, "wavenumbers_cm-1": "71 102 145 171 216 251 462 600 704 729 1107 1238 1354 1411 1536 2803 2941 2985", "poses_and_their_eV_above_it_on_the_structures_mesh": [["Si to 2 Sc and 1 Si; H to 1 Sc", 0.0], ["Si to 2 Sc and 1 Si; H to 1 Sc", 0.07], ["Si to 4 Sc and 1 Si; H to 2 Sc", 0.19]], "structure_Å": "C1 0.00 0.00 2.73; H2 -0.12 -0.33 3.78; H3 -0.08 1.10 2.73; H4 1.05 -0.25 2.48; Si5 -1.40 -0.84 1.68; H6 -0.79 -2.31 1.90; Si(s) -0.98 -0.54 -0.64; Sc(s) -3.65 -0.54 0.10; Sc(s) -0.82 -3.19 0.06"}, "run_times": ["a search for a fragment's poses with the learned potential PET-MAD (70 atoms): 168 s on 16 vCPUs (AMD EPYC).", "relaxations with a learned potential, and not DFT (70 atoms): 10 s on one shared H100.", "rev-vdW-DF2 relaxation of a slab, 6 runs (64 to 70 atoms): 66 to 242 s each on 16 vCPUs (AMD EPYC, Intel Xeon).", "rev-vdW-DF2 single point on a slab, with a search for lower electronic states, 3 runs (64 to 70 atoms): 26 to 242 s each on 16 vCPUs (AMD EPYC, Intel Xeon).", "r²SCAN+rVV10 single point on a slab, with a search for lower electronic states, 2 runs (64 to 70 atoms): 95 to 99 s each on 16 vCPUs (AMD EPYC).", "optB88-vdW single point on a slab, with a search for lower electronic states, 2 runs (64 to 70 atoms): 34 to 46 s each on 16 vCPUs (AMD EPYC).", "RPBE single point on a slab, with a search for lower electronic states, 2 runs (64 to 70 atoms): 27 to 48 s each on 16 vCPUs (AMD EPYC, Intel Xeon).", "rev-vdW-DF2 force constants of an adsorbate by finite differences in the DFT code (70 atoms): 406 s on 16 vCPUs (AMD EPYC)."]}